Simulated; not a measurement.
{"formula": "K3IBr2", "space_group": "P-3m1", "property": "refractive index and optical absorption", "method": {"name": "r²SCAN+rVV10 by independent particles, moved to HSE06's gap, without excitons, local fields, phonons or spin–orbit coupling", "program": "dft", "known_error": "In our tests on 54 crystals with direct gaps over 1.2 eV, it missed the refractive index measured below the gap by 3% on average, while Abbe numbers were about a quarter too high, and absorption near the edge was often only half the measured."}, "notes": ["If p, d or f levels of I form a band edge, spin–orbit coupling mixes them, which can shrink the spread between polarisations.", "The onsets rest on HSE06's gap, which is too narrow in such halides, and leave out excitons, which lower a real edge and so take back part of that error. In our tests on five, that gap lay from 1.5 eV under the measured edge of absorption to 0.3 above it.", "The remaining notes are on the crystal's structure and ground state.", "The gap of a halide in r²SCAN+rVV10 is typically 25 to 35% too narrow, by our tests.", "With spin–orbit coupling a gap in r²SCAN+rVV10 is usually too narrow, so it needn't be nearer the real one than the gap without."], "caution": "Some of these results are doubtful; see the notes after them.", "values": {"refractive_index_at_long_wavelengths": 1.66, "electronic_permittivity": 2.75, "refractive_index_at_589_nm": 1.69, "birefringence_at_long_wavelengths": 0.002, "birefringence_at_589_nm": 0.003, "abbe_number": 33, "onset_of_direct_absorption_at_1_per_μm_eV": 4.99, "onset_above_band_gap_eV": 0.14, "onset_of_direct_absorption_at_10_per_μm_eV": 6.17, "direct_absorption_at_589_nm_per_μm": 0, "efficiency_of_an_ideal_solar_cell_0.5_μm_thick_by_direct_absorption_percent": 0.0}, "structure": {"cell": {"a": 4.732, "c": 11.6}, "sites": [["K", "1a", 0, 0, 0], ["K", "2d", "1/3", "2/3", 0.3168], ["I", "1b", 0, 0, 0.5], ["Br", "2d", "1/3", "2/3", 0.8417]], "relaxed_in": "r²SCAN+rVV10", "starting_structure": "a calculated one from the Open Quantum Materials Database"}, "ground_state": {"method": "r²SCAN+rVV10", "program": "dft", "energy_above_hull_meV_per_atom": 5, "magnetic_order": "none"}, "notes_on_the_results": {"notes": ["Every transition is moved up by 0.52 eV, which makes the least direct gap 4.85 eV, as in HSE06. That is also its band gap.", "The transition across r²SCAN+rVV10's least direct gap, at Γ, is allowed: its Kane energy 2|p|²/m is 1.73 eV, as a mean over polarisations (2.6 across c and 0.00 along c). That is summed over the 2 transitions within about 0.03 eV of the lowest.", "Some polarisation reaches 1 per μm at 4.91 eV, and at 5.32 eV all of them do, a spread of 0.41 eV. By axis, it is first reached at 4.91 eV across c and 5.32 eV along c.", "Up to 12 eV, the mean ε₂, smoothed by 0.1 eV, has peaks of 4.6 at 7.8 eV, 4.1 at 9.4 eV and 2.9 at 10.5 eV.", "Spin–orbit coupling, which is left out, narrows the least direct gap by 0.34 eV, and may move the onsets by as much."]}, "run_times": {"this_property": ["HSE06 single point with band energies (6 atoms, 36 k-points, bands at 2 k-points): 8 s on 16 vCPUs (AMD EPYC).", "r²SCAN+rVV10 single point with independent-particle optics (6 atoms, 72 k-points, 68 bands, k·p interpolation between the k-points): 51 s on 4 vCPUs (Intel Xeon).", "r²SCAN+rVV10 single point with independent-particle optics (6 atoms, 72 k-points, 1 k-point for the optics, 19 empty bands): 21 s on 4 vCPUs (Intel Xeon).", "Together these used 6.9 vCPU-minutes."]}}